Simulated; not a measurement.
{"formula": "Sr(AsF6)2", "space_group": "I-42d", "property": "electronic permittivity and Born charges", "method": {"name": "HSE06 perturbation theory, with the ions held, on the structure from r²SCAN", "program": "dft", "known_error": "In our tests of HSE06 on 19 crystals without moments, the electronic permittivity was typically 2% from the measured one, and at worst 35% too low."}, "notes": ["The indices and the reflectance, at normal incidence, hold well below the gap and above the vibrations, and the polarisability is by Clausius and Mossotti's relation. A single permittivity is a mean over directions, and the single index and the reflectance follow from the mean electronic permittivity. The principal indices are listed lowest first, and the birefringence is their spread.", "Tensors have x along a and y in the plane of a and b, and a Born tensor is that of the atom at its site's listed position, with a row for each direction of the field. An element's sites are numbered in the structure's order.", "The structure's stability wasn't tested in HSE06.", "The remaining notes are on the crystal's structure and ground state.", "The gap of a halide in r²SCAN is typically 25 to 35% too narrow, by our tests."], "structure": {"cell": {"a": 7.994, "c": 16.248}, "sites": [["Sr", "4a", 0, 0, 0], ["As", "8c", 0, 0, 0.2202], ["F", "16e", 0.0506, 0.1398, 0.8601], ["F", "16e", 0.0553, 0.1456, 0.7087], ["F", "16e", 0.0756, 0.2075, 0.2169]], "relaxed_in": "r²SCAN", "starting_structure": "a guess, made by putting other elements into another crystal's structure, and relaxing or resizing it with learned potentials"}, "values": {"electronic_permittivity": 1.74, "refractive_index": 1.32, "principal_refractive_indices": [1.313, 1.313, 1.329], "birefringence": 0.016, "reflectance_below_the_gap": 0.019, "electronic_polarisability_Å3_per_formula_unit": 12.2, "electronic_permittivity_tensor": [[1.72, 0, 0], [0, 1.72, 0], [0, 0, 1.77]], "born_charges_e": [{"site": "Sr", "mean": 2.43, "tensor": [[2.32, -0.12, 0], [0.12, 2.32, 0], [0, 0, 2.64]]}, {"site": "As", "mean": 3.82, "tensor": [[3.24, 0, 0], [0.22, 4.36, 0], [0, 0, 3.86]]}, {"site": "F1", "mean": -0.85, "tensor": [[-0.65, -0.06, -0.07], [-0.08, -0.7, -0.2], [-0.07, -0.2, -1.21]]}, {"site": "F2", "mean": -0.72, "tensor": [[-0.68, -0.08, 0.1], [-0.1, -0.71, 0.23], [0.1, 0.23, -0.77]]}, {"site": "F3", "mean": -0.95, "tensor": [[-0.56, -0.16, 0], [-0.18, -1.66, -0.07], [-0.02, -0.13, -0.61]]}]}, "ground_state": {"method": "r²SCAN", "program": "dft", "energy_above_hull_meV_per_atom": 0, "magnetic_order": "none"}, "run_times": {"this_property": ["HSE06 single point (30 atoms, 9 k-points): 21 s on 16 vCPUs (AMD EPYC).", "HSE06 DFPT permittivity and Born charges with their ground state (30 atoms, 9 k-points, further k-points of its own for the field's response): 2.3 min on 32 vCPUs (Intel Xeon).", "Together these used 80 vCPU-minutes."]}}